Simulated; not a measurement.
{"formula": "Hf2NiPd", "space_group": "C2/m", "property": "electric field gradients and quadrupole couplings", "method": {"name": "r²SCAN", "program": "our DFT code", "known_error": "In our tests on 74 crystals, 83 quadrupole couplings of various elements lay typically 10% from the measured ones, and within 25% four times in five, though small ones can be far off."}, "notes": ["The gradients are for atoms at rest. Vzz is the tensor's principal value of largest size. A coupling is the size of eQVzz/h, for the isotope's tabulated quadrupole moment Q (Stone, IAEA, INDC(NDS)-0833, 2021). A site's number counts its element's sites in the structure's order.", "Spin–orbit coupling is left out, which can move the gradients at and beside Hf. In our tests it moved some heavy elements' by next to nothing, and Bi's in Bi₂Se₃ by over half.", "The gradient at Pd is what is left of large parts that cancel. In our repeats of gradients over 0.3 × 10²¹ V/m² that passed our other checks, our DFT code's and VASP's sizes differed by over a quarter at 3 of 36 sites of Pd and 12 of 55 of Pt.", "The gradient at Ni is less sure than the known error says. In our repeats of gradients over 0.3 × 10²¹ V/m² that passed our other checks, our DFT code's and VASP's sizes differed by over a quarter at 17 of 48 sites of Ni and 12 of 44 of Ir, against 4% of all others."], "caution": "Some of these results are doubtful; see the notes after them.", "values": {"sites": {"Hf1": {"Vzz_1e21_V_per_m2": 2.73, "asymmetry": 0.75, "Vzz_axis": "along b", "isotope": "177Hf", "quadrupole_coupling_size_MHz": 222, "highest_NQR_line_MHz": 44.8}, "Hf2": {"Vzz_1e21_V_per_m2": -3.25, "asymmetry": 0.13, "Vzz_axis": "at 64° to its shortest bond (to Ni)", "isotope": "177Hf", "quadrupole_coupling_size_MHz": 264, "highest_NQR_line_MHz": 56.6}, "Ni": {"Vzz_1e21_V_per_m2": 4.81, "asymmetry": 0.73, "isotope": "61Ni", "quadrupole_coupling_size_MHz": 18.8, "highest_NQR_line_MHz": 10.2}, "Pd": {"Vzz_1e21_V_per_m2": -8.44, "asymmetry": 0.74, "isotope": "105Pd", "quadrupole_coupling_size_MHz": 135, "highest_NQR_line_MHz": 37.2}}}, "structure": {"cell": {"a": 12.927, "b": 3.284, "c": 8.405, "beta": 129.33}, "sites": [["Hf", "4i", 0.1372, 0, 0.244], ["Hf", "4i", 0.1422, 0, 0.783], ["Ni", "4i", 0.4165, 0, 0.0394], ["Pd", "4i", 0.41, 0, 0.5404]], "relaxed_in": "r²SCAN", "starting_structure": "a guess, made by putting other elements into another crystal's structure, and relaxing or resizing it with learned potentials"}, "ground_state": {"method": "r²SCAN", "program": "our DFT code", "energy_above_hull_meV_per_atom": 0, "magnetic_order": "none"}, "notes_on_the_results": {"notes": ["At Ni and Pd, a coarser mesh of k-points may change the gradient by up to a quarter, or by 0.04 × 10²¹ V/m² where it is small."]}, "run_times": {"this_property": ["Our DFT code, r²SCAN single point with electric field gradients, 2 runs (8 atoms): 41 s (1,440 k-points) and 75 s (3,000 k-points) on 16 vCPUs (AMD EPYC)."]}}